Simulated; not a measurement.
{"formula": "K2InCl5·H2O", "space_group": "Pnma", "property": "dielectric response", "method": {"name": "r²SCAN perturbation theory, at 0 K", "program": "dft"}, "notes": ["Harmonic stretches of bonds to H lie several per cent above the real ones.", "Any group that turns in the real crystal, and would add to the static permittivity, is held here in one orientation.", "The indices and the reflectance, at normal incidence, hold well below the gap and above the vibrations, and the polarisability is by Clausius and Mossotti's relation. A single permittivity is a mean over directions, and the single index and the reflectance follow from the mean electronic permittivity. The principal indices are listed lowest first, and the birefringence is their spread.", "Tensors have x along a and y in the plane of a and b, and a Born tensor is that of the atom at its site's listed position, with a row for each direction of the field. An element's sites are numbered in the structure's order.", "The listed frequencies are harmonic, at Γ and transverse, with each degenerate set given once, and a negative one is imaginary. Stability away from Γ wasn't calculated.", "The remaining notes are on the crystal's structure and ground state.", "The gap in r²SCAN is typically 20 to 30% too narrow, by our tests."], "caution": "Some of these results are doubtful; see the notes after them.", "structure": {"cell": {"a": 14.017, "b": 9.55, "c": 7.54}, "sites": [["K", "8d", 0.1522, 0.002, 0.1205], ["In", "4c", 0.3906, 0.25, 0.1911], ["O", "4c", 0.0223, 0.25, 0.4655], ["H", "8d", 0.0424, 0.1677, 0.5333], ["Cl", "4c", 0.2439, 0.25, 0.3782], ["Cl", "4c", 0.2935, 0.25, 0.9108], ["Cl", "4c", 0.4939, 0.25, 0.4662], ["Cl", "8d", 0.1033, 0.4876, 0.6945]], "relaxed_in": "r²SCAN", "starting_structure": "a measured one from the Crystallography Open Database"}, "values": {"static_permittivity": 7.37, "electronic_permittivity": 2.59, "ionic_permittivity": 4.78, "refractive_index": 1.61, "principal_refractive_indices": [1.59, 1.604, 1.631], "birefringence": 0.041, "reflectance_below_the_gap": 0.054, "electronic_polarisability_Å3_per_formula_unit": 20.8, "static_permittivity_tensor": [[9.47, 0, 0], [0, 6.42, 0], [0, 0, 6.21]], "electronic_permittivity_tensor": [[2.53, 0, 0], [0, 2.66, 0], [0, 0, 2.57]], "born_charges_e": [{"site": "K", "mean": 1.2, "tensor": [[1.2, 0.07, 0.07], [0.02, 1.21, 0.06], [0.06, 0.07, 1.19]]}, {"site": "In", "mean": 3.02, "tensor": [[2.9, 0, 0.12], [0, 3.17, 0], [0.06, 0, 2.99]]}, {"site": "O", "mean": -1.34, "tensor": [[-1.34, 0, -0.42], [0, -1.57, 0], [-0.34, 0, -1.12]]}, {"site": "H", "mean": 0.68, "tensor": [[0.48, -0.34, 0.17], [-0.3, 1.0, -0.5], [0.13, -0.46, 0.55]]}, {"site": "Cl1", "mean": -1.06, "tensor": [[-1.21, 0, 0.24], [0, -0.92, 0], [0.26, 0, -1.05]]}, {"site": "Cl2", "mean": -1.07, "tensor": [[-0.9, 0, -0.24], [0, -0.91, 0], [-0.23, 0, -1.4]]}, {"site": "Cl3", "mean": -1.06, "tensor": [[-1.14, 0, -0.33], [0, -0.93, 0], [-0.27, 0, -1.12]]}, {"site": "Cl4", "mean": -1.12, "tensor": [[-0.84, -0.2, -0.07], [-0.2, -1.63, -0.21], [-0.08, -0.2, -0.89]]}], "infrared_active_frequencies_cm-1": [39, 51, 52, 53, 58, 59, 69, 70, 71, 81, 81, 88, 90, 90, 96, 102, 109, 119, 123, 126, 131, 138, 140, 143, 144, 152, 171, 171, 193, 206, 217, 241, 254, 259, 265, 274, 284, 285, 405, 410, 465, 548, 559, 674, 1615, 1616, 3450, 3453, 3468], "permittivity_that_each_adds": [0.0, 0.0, 1.43, 0.0, 0.02, 0.04, 0.08, 0.18, 0.18, 0.04, 0.08, 0.09, 0.33, 0.34, 0.01, 0.15, 0.16, 0.01, 0.01, 0.17, 0.29, 0.21, 0.07, 0.05, 0.0, 0.24, 0.0, 0.04, 0.02, 0.0, 0.01, 0.04, 0.04, 0.06, 0.09, 0.18, 0.01, 0.0, 0.01, 0.0, 0.01, 0.05, 0.01, 0.0, 0.0, 0.0, 0.0, 0.01, 0.02], "other_optical_frequencies_cm-1": [-12, 22, 38, 39, 41, 46, 49, 50, 52, 56, 58, 62, 64, 65, 67, 70, 70, 72, 72, 75, 77, 80, 80, 84, 89, 91, 92, 94, 94, 100, 105, 108, 110, 112, 120, 123, 123, 137, 137, 138, 143, 143, 143, 144, 153, 155, 155, 169, 169, 195, 200, 204, 208, 209, 230, 233, 259, 267, 271, 271, 274, 282, 287, 412, 417, 458, 458, 465, 541, 546, 674, 675, 675, 1622, 1622, 3430, 3431, 3468, 3473, 3474], "highest_polar_longitudinal_frequency_cm-1": 3498}, "ground_state": {"method": "r²SCAN", "program": "dft", "energy_above_hull_meV_per_atom": 0, "magnetic_order": "none"}, "notes_on_the_results": {"notes": ["Of the 4.78 that the ions add to the mean permittivity, 1.43 comes from the vibration at 52 cm⁻¹ (kinetic energy 48% K and 47% Cl).", "The lowest optical vibration's kinetic energy is 89% Cl and 10% K, and the highest one's 92% H.", "The lowest frequency is too near zero to tell whether the crystal would distort, since for such a vibration a real one under 22 cm⁻¹ can't be told from an imaginary one.", "By site, the lowest vibration's kinetic energy is 56% Cl4, 15% Cl3, 12% Cl2 and 10% K.", "The structure's symmetry forbids piezoelectricity."], "on_the_method": {"known_error": "In our tests against measurements, in r²SCAN, electronic permittivities of main-group and closed-shell compounds were typically 4% too high (65 crystals), and static ones under 20 were 4% off (85, mostly measured at room temperature), but no tested crystal was molecular or hydrogen-bonded."}}, "run_times": {"this_property": ["r²SCAN DFPT Γ-point phonons, permittivity and Born charges with their ground state (44 atoms, 12 k-points, further k-points of its own for the field's response): 4.0 min on 16 vCPUs (Intel Xeon)."]}}